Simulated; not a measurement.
{"formula": "CaCo2AsP", "space_group": "I4mm", "property": "Bader charges", "method": {"name": "r²SCAN, with Bader's analysis of the density", "program": "our DFT code", "known_error": "In our tests on over 100 crystals, our DFT code's and VASP's mean charges of an element differed by 0.01 e in the median, and by about 0.3 e at most, in perchlorates, where our DFT code's match a calculation with all the electrons."}, "notes": ["A Bader charge is not an oxidation state: in a salt it's usually smaller, and in an alloy it also counts how the atoms share the space.", "Our own script averages the atoms' charges, and gives any maximum of the density on a bond between two like atoms of a non-metal or metalloid to those atoms.", "Electrons between the atoms, as in an electride, count as an atom's unless the density has a maximum there.", "The remaining notes are on the crystal's structure and ground state.", "r²SCAN puts the magnetic metals Cr, Fe and Co too low in energy beside many of their compounds, so one that has been made can seem unstable, most of all where that element is among its competing phases.", "r²SCAN can give a metal moments that are too large, or that the real one lacks, and can choose the wrong order."], "values": {"mean_charges_e": {"Ca": 1.4, "Co": 0.03, "As": -0.69, "P": -0.77}, "mean_basin_volumes_Å3": {"Ca": 12.6, "Co": 12.4, "As": 20.2, "P": 18.2}}, "structure": {"cell": {"a": 3.913, "c": 9.888}, "sites": [["Ca", "2a", 0, 0, 0], ["Co", "4b", 0, 0.5, 0.2413], ["As", "2a", 0, 0, 0.3671], ["P", "2a", 0, 0, 0.6391]], "relaxed_in": "r²SCAN", "starting_structure": "a calculated one from the Open Quantum Materials Database"}, "ground_state": {"method": "r²SCAN", "program": "our DFT code", "energy_above_hull_meV_per_atom": 63, "magnetic_order": "ferromagnetic"}, "run_times": {"this_property": ["Our DFT code, r²SCAN single point with Bader charges (5 atoms, 1,200 k-points, spin-polarised): 60 s on 4 vCPUs (AMD EPYC)."]}}